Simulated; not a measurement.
{"fragment": "CH3N(CH)CH2", "formula": "C3H6N", "face": "Ir(111)", "about": "Part of a network of reactions for the thermal atomic layer deposition of Ir on itself. The slab was cut from the crystal at rev-vdW-DF2's lattice (a = 3.859 Å), and is 11.1 Å thick, with its lowest 67% of atoms held. In rev-vdW-DF2's tests of this slab with Cl, CO and an adatom, a finer k-mesh than the energies' moved an energy of adsorption by up to 0.02 eV (1.0%), a wider cell (where the site was the same) by 0.05 eV (2.3%), and more held layers by 0.06 eV (2.9%), where the percentages are of those energies' mean size.", "method": "Plane-wave PAW DFT. rev-vdW-DF2 made the structures and vibrations, from starts that learned potentials proposed, and r²SCAN+rVV10, optB88-vdW and RPBE are single points on those structures. optB88-vdW is close kin to rev-vdW-DF2, so their agreement shows little, and RPBE has no dispersion, so it binds large fragments too weakly. A star marks what is adsorbed. Each fragment is alone in its cell on a clean face, where a film that grows is crowded and rough. Energies are electronic, with no zero-point energy unless they say so. The slab is Ir96, with its lowest 64 atoms held, in a cell of 1.03 nm² by 30 Å, with a dipole correction. Its k-mesh is 2×2 shifted for structures and 3×3 shifted for energies, which are extrapolated from a Gaussian smearing of 0.2 eV. Each energy had a search for lower electronic states. rev-vdW-DF2's also tested for a magnet, and the other methods have spin only where it found one. Free molecules and solids were relaxed in rev-vdW-DF2 too, in cells and meshes of their own, and each method has one cutoff for them and the slab. Atoms count as bonded within 1.22 times the sum of their covalent radii plus 0.1 Å, and hollows of different stacking aren't told apart. Wavenumbers are with the slab held still, so by the reduced mass the stretch of a bond to one of its atoms is too low, by up to about half where that atom is much the lighter.", "search": "The learned potential PET-MAD relaxed 112 starts, which were made by docking it at random sites. It then tried 64 changes to the lowest. Another learned potential relaxed 144 more starts. DFT relaxed 5 of the proposed structures.", "known_errors": ["Against 9 binding energies of H, O and small molecules on Ru, Rh and Ir, derived from measurements, the mean absolute error was 0.33 eV (29% of the mean size) in rev-vdW-DF2, 0.49 (43%) in r²SCAN+rVV10, 0.33 (29%) in optB88-vdW and 0.29 (25%) in RPBE. In rev-vdW-DF2, all of them were too strong. RPBE's error is mostly that of NH₃ and two alkanes, which it binds too weakly or not at all. In rev-vdW-DF2, 7 differences between them of over 0.2 eV (0.61 on average) were 25% off, and 100% had the right sign. So rev-vdW-DF2 missed our pass mark (0.2 eV and 25%, with differences under 50% off and 85% right in sign). Trends between faces are barely tested. No measured case had a halogen, a precursor or a large ligand, or was on Mo or a compound.", "A random 75 early fragments were searched again, about three times as hard and from another seed. In rev-vdW-DF2 that found a state over 0.1 eV lower (3% of a mean formation energy) in 6 of them, by at most 0.8 eV. The larger ones among them had had about 50 to 65 starts on PET-MAD, where later ones have 112."], "first_starts_that_became_something_else_on_PET-MAD": {"CH3N(C)CH2* + H*": 3, "cyclo[CH2CHN(CH3)]*": 3}, "formation_energy_eV": {"reaction": "3 CH4(g) + NH3(g) → CH3N(CH)CH2* + 4.5 H2(g)", "rev-vdW-DF2": 2.02, "r²SCAN+rVV10": 2.2, "optB88-vdW": 2.08, "RPBE": 3.76, "range": "1.74 eV, 69% of their mean size (0.18 eV without RPBE)", "signs": "agree"}, "in_rev-vdW-DF2": {"bonded": "C to 2 Ir; N to 1 Ir; C to 1 Ir", "bonds_to_the_slab_Å": {"C1–Ir(s)": [2.04, 2.12], "N3–Ir(s)": [2.11], "C4–Ir(s)": [2.12]}, "own_bonds_Å": {"C1–N3": 1.49, "N3–C4": 1.5, "N3–C7": 1.48}, "bader_charge_e": -0.23, "bader_charges_e": {"C1": 0.01, "N3": -0.91, "C4": 0.14, "C7": 0.3}, "work_function_eV": {"clean": 5.75, "with_it": 4.7}, "d_band_centre_of_the_bonded_atoms_when_clean_eV": -2.13, "largest_move_of_a_slab_atom_Å": 0.17, "wavenumbers_cm-1": "158 168 214 250 309 379 420 534 582 646 717 722 791 878 1030 1088 1099 1154 1185 1222 1381 1402 1426 1432 2927 2938 2940 3013 3016 3041", "poses_and_their_eV_above_it_on_the_structures_mesh": [["C to 2 Ir; N to 1 Ir; C to 1 Ir", 0.0], ["C to 1 Ir (×2)", 0.06]], "structure_Å": "C1 0.00 0.00 1.63; H2 -0.60 -0.26 2.52; N3 1.35 0.51 1.98; C4 2.38 -0.58 2.10; H5 3.25 -0.15 2.61; H6 1.96 -1.42 2.66; C7 1.37 1.48 3.09; H8 1.14 0.95 4.03; H9 2.36 1.95 3.15; H10 0.61 2.25 2.89; Ir(s) 0.19 -1.27 0.05; Ir(s) -1.06 1.11 0.17; Ir(s) 1.67 1.20 0.01; Ir(s) 2.96 -1.20 0.15"}, "run_times": ["a search for a fragment's poses with the learned potential PET-MAD (106 atoms): 434 s on 16 vCPUs (AMD EPYC).", "relaxations with a learned potential, and not DFT (106 atoms): 38 s on one shared H100.", "rev-vdW-DF2 relaxation of a slab, 6 runs (96 to 106 atoms): 58 to 490 s each on 16 vCPUs (AMD EPYC, Intel Xeon).", "rev-vdW-DF2 single point on a slab, with a search for lower electronic states, 4 runs (96 to 106 atoms): 37 to 1,911 s each on 16 vCPUs (AMD EPYC, Intel Xeon).", "r²SCAN+rVV10 single point on a slab, with a search for lower electronic states, 2 runs (96 to 106 atoms): 218 to 276 s each on 16 vCPUs (AMD EPYC).", "optB88-vdW single point on a slab, with a search for lower electronic states, 2 runs (96 to 106 atoms): 70 to 210 s each on 16 vCPUs (AMD EPYC, Intel Xeon).", "RPBE single point on a slab, with a search for lower electronic states, 2 runs (96 to 106 atoms): 52 to 127 s each on 16 vCPUs (AMD EPYC).", "rev-vdW-DF2 force constants of an adsorbate by finite differences in the DFT code, 2 runs (106 atoms): 707 to 2,365 s each on 16 vCPUs (AMD EPYC, Intel Xeon)."]}